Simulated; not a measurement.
{"material": "amorphous Hf₀.₇Al₀.₃O₁.₈₅ on Si", "family": "amorphous insulators on silicon, germanium and other cubic channels", "design": {"channel": "Si", "host": "Hf", "guest": "Al", "share": 0.3, "nitrogen": 0}, "what": "one periodic stack of amorphous Hf₀.₇Al₀.₃O₁.₈₅ and Si(001), with two interfaces", "formula": "Al12Hf28O90Si88", "method": "A stack is periodic, with two abrupt interfaces on Si(001), and has no native oxide, interlayer, hydrogen or fixed charge. The insulator has just enough extra anions to take the electrons of the faces' cut bonds. The insulator was melted and quenched between the faces by the learned potential PET-MAD, with every mass set to 25 u, under restraints that keep the channel whole, its back bonds free of anions, the anions apart and the film unpolarised. Then r²SCAN relaxed it for up to about eight steps at one k-point, with the channel's inner planes held, and lined up the two sides by the potentials at their atoms. The insulator's edges are medians over 6 cells of the glass alone, which PET-MAD quenched and r²SCAN relaxed. They are from PBE0 with 1/ε∞ of exact exchange, in one snapshot of PET-MAD's zero-point and 300 K vibrations. The channel's edges are HSE06's at r²SCAN's lattice, with the valence edge raised as spin–orbit coupling raises r²SCAN's. The code is our DFT code, but for the channel's lattice and spin–orbit shift and the glass's ε∞, which are VASP's.", "check_against_measurements": {"summary": "This method failed its check, against internal photoemission from one group on 12 channels and photoemission from seven groups on silicon. Between channels, a change in the insulator's conduction edge over the channel's valence edge was 0.68 eV off (root mean square), where 0.5 was allowed and predicting no change gives 0.70. A change of insulator was 0.69 eV off for electrons, against 0.64, and 0.87 for holes, against 0.92. Without silica, both were about twice as far off as predicting no change. Against internal photoemission, the conduction edges of insulators other than silica lay 0.5 eV too low on silicon, on average, and 0.5 eV too high on germanium. Barriers for holes were 0.7 eV too high on average, and Al₂O₃'s and HfO₂'s on silicon 0.9 to 2.3 eV too high. Nine of the alloy channels weren't compared, SiGe among them. The channel's gap, which the barrier for electrons subtracts, is unchecked, as are the density, the permittivity and the bonds.", "properties": {}}, "caveats": ["The potential feels no long-range field, and it sets where the ions near the interface end up, and so the interface's dipole. Melting eight pairs again in r²SCAN moved their mean barriers by up to 0.7 eV, and the standard errors leave that out.", "A stack has a gap if r²SCAN gives it over 0.3 eV at its one k-point. The others are averaged in, and the mean is unsound if they are the majority.", "By our own rule, a cell is partly crystallised if its cations' strongest Bragg peak is over half a perfect crystal's. Glassy ones have 0.15 to 0.4 of it, and some lie between.", "The hybrid's gaps of these glasses can miss those of real films by about 2 eV either way. Silica's is 9.9 eV against a measured 8.9 (Afanas'ev and Stesmans, 2000)."], "against_photoemission": "This very pair wasn't compared. In the check's Al₂Hf₂O₇ on Si, the insulator's conduction edge over the channel's valence edge is 0.76 eV below one group's measured value, and the barrier for holes is 1.77 eV above one group's measured value. This design may miss by another amount.", "this_stack": {"electron_barrier_ev": 1.857, "hole_barrier_ev": 3.402, "r2scan_gap_at_one_k_point_ev": 0.633}, "mean_of_all_stacks": {"electron_barrier_ev": 1.523, "hole_barrier_ev": 3.738, "percent_with_a_gap": 100.0}, "partly_crystallised": false, "strongest_bragg_peak_of_the_cations": 0.218, "mean_atom_of_the_channel_faces": {"bonds_to_insulator_anions": 2.0, "bonds_to_insulator_cations": 0.0, "bonds_along_the_face": 0.0, "share_with_under_four_bonds": 0.062}, "largest_force_left_ev_angstrom": 0.029, "quench_ps": 13.8, "structure_from_learned_potential": {"lattice_angstrom": [[10.88, 0.0, 0.0], [0.0, 10.88, 0.0], [0.0, 0.0, 30.79]], "sites_fractional": [["Si", 0.9699, 0.9617, 0.4298], ["Si", 0.2598, 0.2695, 0.4485], ["Si", 0.9806, 0.4923, 0.4334], ["Si", 0.2762, 0.745, 0.4404], ["Si", 0.4678, 0.9702, 0.4494], ["Si", 0.7793, 0.2846, 0.4455], ["Si", 0.4791, 0.4627, 0.4427], ["Si", 0.764, 0.7735, 0.4435], ["Si", 0.1337, 0.3778, 0.3982], ["Si", 0.3687, 0.1224, 0.4042], ["Si", 0.1316, 0.8609, 0.3981], ["Si", 0.3861, 0.6135, 0.396], ["Si", 0.621, 0.3626, 0.3987], ["Si", 0.8715, 0.128, 0.4001], ["Si", 0.6201, 0.8808, 0.4015], ["Si", 0.8662, 0.636, 0.3955], ["Si", 0.0036, 0.2502, 0.3548], ["Si", 0.2494, 0.0007, 0.3555], ["Si", 0.9984, 0.7497, 0.3523], ["Si", 0.2522, 0.5005, 0.3525], ["Si", 0.4949, 0.24, 0.3553], ["Si", 0.7461, 0.0006, 0.3552], ["Si", 0.5046, 0.7508, 0.3542], ["Si", 0.7436, 0.4982, 0.3542], ["Si", 0.125, 0.125, 0.3092], ["Si", 0.375, 0.375, 0.3092], ["Si", 0.125, 0.625, 0.3092], ["Si", 0.375, 0.875, 0.3092], ["Si", 0.625, 0.125, 0.3092], ["Si", 0.875, 0.375, 0.3092], ["Si", 0.625, 0.625, 0.3092], ["Si", 0.875, 0.875, 0.3092], ["Si", 0.0, 0.0, 0.265], ["Si", 0.25, 0.25, 0.265], ["Si", 0.0, 0.5, 0.265], ["Si", 0.25, 0.75, 0.265], ["Si", 0.5, 0.0, 0.265], ["Si", 0.75, 0.25, 0.265], ["Si", 0.5, 0.5, 0.265], ["Si", 0.75, 0.75, 0.265], ["Si", 0.125, 0.375, 0.2208], ["Si", 0.375, 0.125, 0.2208], ["Si", 0.125, 0.875, 0.2208], ["Si", 0.375, 0.625, 0.2208], ["Si", 0.625, 0.375, 0.2208], ["Si", 0.875, 0.125, 0.2208], ["Si", 0.625, 0.875, 0.2208], ["Si", 0.875, 0.625, 0.2208], ["Si", 0.0, 0.25, 0.1767], ["Si", 0.25, 0.0, 0.1767], ["Si", 0.0, 0.75, 0.1767], ["Si", 0.25, 0.5, 0.1767], ["Si", 0.5, 0.25, 0.1767], ["Si", 0.75, 0.0, 0.1767], ["Si", 0.5, 0.75, 0.1767], ["Si", 0.75, 0.5, 0.1767], ["Si", 0.125, 0.125, 0.1325], ["Si", 0.375, 0.375, 0.1325], ["Si", 0.125, 0.625, 0.1325], ["Si", 0.375, 0.875, 0.1325], ["Si", 0.625, 0.125, 0.1325], ["Si", 0.875, 0.375, 0.1325], ["Si", 0.625, 0.625, 0.1325], ["Si", 0.875, 0.875, 0.1325], ["Si", 0.0022, 0.0, 0.0868], ["Si", 0.2505, 0.248, 0.0881], ["Si", 0.0027, 0.5004, 0.0892], ["Si", 0.2496, 0.7471, 0.0878], ["Si", 0.497, 0.0047, 0.0885], ["Si", 0.7481, 0.2534, 0.0882], ["Si", 0.5005, 0.5035, 0.0855], ["Si", 0.7475, 0.7536, 0.087], ["Si", 0.1273, 0.3745, 0.0451], ["Si", 0.3763, 0.1293, 0.0422], ["Si", 0.1284, 0.8721, 0.0423], ["Si", 0.3648, 0.6206, 0.0403], ["Si", 0.636, 0.3833, 0.0411], ["Si", 0.8757, 0.1319, 0.045], ["Si", 0.6176, 0.8812, 0.0441], ["Si", 0.8876, 0.6343, 0.0458], ["Si", 0.9784, 0.2806, 0.0015], ["Si", 0.2637, 0.9859, 0.9988], ["Si", 0.0358, 0.7191, 0.9968], ["Si", 0.2366, 0.4898, 0.9936], ["Si", 0.4846, 0.28, 0.0006], ["Si", 0.7538, 0.0038, 0.0029], ["Si", 0.4657, 0.7777, 0.0015], ["Si", 0.7882, 0.4992, 0.0005], ["O", 0.6811, 0.5804, 0.716], ["Hf", 0.8183, 0.6399, 0.606], ["Hf", 0.8459, 0.4722, 0.6943], ["O", 0.9355, 0.8472, 0.734], ["Hf", 0.3213, 0.6625, 0.5426], ["Al", 0.6485, 0.1727, 0.9208], ["O", 0.4218, 0.0348, 0.7274], ["O", 0.3137, 0.9688, 0.6397], ["O", 0.1998, 0.1056, 0.7029], ["Al", 0.8918, 0.8775, 0.9317], ["Hf", 0.099, 0.1203, 0.9087], ["O", 0.2435, 0.5249, 0.5742], ["O", 0.7038, 0.0945, 0.966], ["O", 0.4966, 0.9981, 0.5001], ["O", 0.371, 0.8863, 0.9852], ["O", 0.4768, 0.7185, 0.7487], ["O", 0.2633, 0.2092, 0.9011], ["O", 0.7043, 0.7211, 0.4866], ["O", 0.5155, 0.7146, 0.9575], ["Hf", 0.7362, 0.4203, 0.8546], ["Al", 0.2956, 0.5251, 0.6832], ["O", 0.8972, 0.4974, 0.8723], ["Hf", 0.9504, 0.9472, 0.6101], ["Hf", 0.4615, 0.0393, 0.6619], ["O", 0.1895, 0.0397, 0.9583], ["O", 0.7287, 0.4938, 0.6423], ["O", 0.9815, 0.39, 0.6601], ["O", 0.7713, 0.8165, 0.9], ["O", 0.5528, 0.9679, 0.6058], ["O", 0.962, 0.0728, 0.7626], ["Hf", 0.4399, 0.352, 0.8109], ["O", 0.5679, 0.8948, 0.687], ["O", 0.8746, 0.8035, 0.5842], ["O", 0.1591, 0.2684, 0.6184], ["Hf", 0.0215, 0.4165, 0.9134], ["O", 0.1917, 0.914, 0.7944], ["Hf", 0.6961, 0.2105, 0.7606], ["O", 0.4454, 0.5467, 0.6681], ["O", 0.7815, 0.3147, 0.7198], ["O", 0.4951, 0.2563, 0.864], ["Hf", 0.5466, 0.9129, 0.7537], ["O", 0.6103, 0.051, 0.8843], ["O", 0.9821, 0.521, 0.4853], ["O", 0.3448, 0.4421, 0.8615], ["Al", 0.197, 0.9521, 0.6777], ["O", 0.2166, 0.8207, 0.7103], ["O", 0.3041, 0.6703, 0.8262], ["Al", 0.6501, 0.87, 0.6387], ["O", 0.3049, 0.3741, 0.7704], ["O", 0.5532, 0.5096, 0.4839], ["O", 0.8574, 0.9601, 0.8275], ["O", 0.5829, 0.4668, 0.8047], ["O", 0.2341, 0.7955, 0.8999], ["O", 0.0679, 0.2943, 0.7526], ["O", 0.7456, 0.5502, 0.5497], ["Hf", 0.6959, 0.9156, 0.8468], ["Hf", 0.2898, 0.7559, 0.7658], ["O", 0.8985, 0.4039, 0.9793], ["Hf", 0.0047, 0.8952, 0.7953], ["O", 0.9107, 0.6471, 0.6661], ["O", 0.3802, 0.3836, 0.9848], ["O", 0.5937, 0.0446, 0.804], ["O", 0.9613, 0.543, 0.5821], ["Al", 0.5993, 0.5804, 0.6638], ["Hf", 0.8906, 0.4354, 0.53], ["O", 0.736, 0.2908, 0.8981], ["O", 0.2306, 0.371, 0.6964], ["O", 0.6721, 0.8081, 0.7902], ["Al", 0.2283, 0.5392, 0.8453], ["O", 0.2992, 0.8339, 0.559], ["O", 0.9986, 0.7592, 0.8482], ["O", 0.2373, 0.5872, 0.7341], ["O", 0.8416, 0.8958, 0.9843], ["Hf", 0.1052, 0.4563, 0.6072], ["O", 0.3592, 0.0057, 0.8645], ["Hf", 0.3758, 0.8197, 0.862], ["O", 0.0787, 0.7199, 0.7739], ["Al", 0.4877, 0.0989, 0.846], ["Al", 0.2571, 0.0435, 0.82], ["O", 0.8121, 0.2717, 0.8092], ["Hf", 0.6287, 0.6281, 0.774], ["Hf", 0.9738, 0.5996, 0.8114], ["O", 0.7483, 0.5842, 0.9606], ["O", 0.5517, 0.7862, 0.8712], ["Hf", 0.9933, 0.2143, 0.804], ["O", 0.796, 0.5762, 0.8017], ["O", 0.7103, 0.0476, 0.7308], ["O", 0.3181, 0.1139, 0.5628], ["O", 0.2439, 0.6696, 0.4839], ["O", 0.19, 0.2192, 0.4912], ["O", 0.0006, 0.755, 0.9437], ["O", 0.5163, 0.2415, 0.9489], ["Hf", 0.0607, 0.6931, 0.703], ["O", 0.3686, 0.3705, 0.4598], ["O", 0.1258, 0.6029, 0.9862], ["Hf", 0.4157, 0.9688, 0.5581], ["O", 0.3655, 0.8601, 0.4531], ["O", 0.0354, 0.0524, 0.5672], ["O", 0.1146, 0.571, 0.8848], ["O", 0.6218, 0.5299, 0.8851], ["O", 0.9638, 0.1082, 0.6641], ["O", 0.2064, 0.4305, 0.9426], ["Hf", 0.1503, 0.1864, 0.5555], ["Hf", 0.0852, 0.2429, 0.6781], ["O", 0.7922, 0.9449, 0.6488], ["O", 0.876, 0.8737, 0.4565], ["O", 0.1185, 0.4802, 0.8082], ["O", 0.789, 0.3036, 0.4978], ["O", 0.6507, 0.7119, 0.6315], ["O", 0.4103, 0.8767, 0.7985], ["O", 0.4385, 0.215, 0.6732], ["O", 0.1079, 0.0925, 0.837], ["O", 0.5252, 0.2672, 0.7577], ["O", 0.9717, 0.9953, 0.9089], ["O", 0.9913, 0.5333, 0.7377], ["Al", 0.6238, 0.6148, 0.5178], ["O", 0.0297, 0.2869, 0.8704], ["Hf", 0.3502, 0.2161, 0.7287], ["Hf", 0.8741, 0.0009, 0.7072], ["Hf", 0.3678, 0.3352, 0.9161], ["O", 0.8816, 0.3805, 0.4272], ["O", 0.0592, 0.8835, 0.656], ["O", 0.0286, 0.2456, 0.9524], ["Hf", 0.6492, 0.679, 0.9175], ["Al", 0.0922, 0.7307, 0.8954], ["O", 0.3571, 0.1583, 0.8013], ["Al", 0.157, 0.4397, 0.7516], ["O", 0.1605, 0.5845, 0.6561], ["O", 0.4983, 0.6728, 0.5459], ["O", 0.03, 0.3369, 0.5545]]}, "structure_after_r2scan": {"lattice_angstrom": [[10.88, 0.0, 0.0], [0.0, 10.88, 0.0], [0.0, 0.0, 30.79]], "sites_fractional": [["Si", 0.9674, 0.9574, 0.4273], ["Si", 0.2602, 0.2695, 0.4471], ["Si", 0.9785, 0.4912, 0.4323], ["Si", 0.2757, 0.7444, 0.4392], ["Si", 0.4666, 0.9693, 0.449], ["Si", 0.7792, 0.2835, 0.4441], ["Si", 0.4783, 0.4621, 0.4418], ["Si", 0.7624, 0.7716, 0.4419], ["Si", 0.1334, 0.3783, 0.3982], ["Si", 0.3687, 0.1215, 0.4043], ["Si", 0.1328, 0.8598, 0.3973], ["Si", 0.3859, 0.6134, 0.3958], ["Si", 0.6199, 0.3616, 0.3985], ["Si", 0.8727, 0.1276, 0.3993], ["Si", 0.6186, 0.8811, 0.4014], ["Si", 0.8652, 0.6347, 0.3948], ["Si", 0.004, 0.251, 0.3544], ["Si", 0.25, 0.0007, 0.355], ["Si", 0.9968, 0.7488, 0.3517], ["Si", 0.2521, 0.5003, 0.3523], ["Si", 0.4942, 0.2395, 0.3548], ["Si", 0.7456, 0.9992, 0.3546], ["Si", 0.5039, 0.7506, 0.3539], ["Si", 0.743, 0.4966, 0.3538], ["Si", 0.125, 0.125, 0.3092], ["Si", 0.375, 0.375, 0.3092], ["Si", 0.125, 0.625, 0.3092], ["Si", 0.375, 0.875, 0.3092], ["Si", 0.625, 0.125, 0.3092], ["Si", 0.875, 0.375, 0.3092], ["Si", 0.625, 0.625, 0.3092], ["Si", 0.875, 0.875, 0.3092], ["Si", 0.0, 0.0, 0.265], ["Si", 0.25, 0.25, 0.265], ["Si", 0.0, 0.5, 0.265], ["Si", 0.25, 0.75, 0.265], ["Si", 0.5, 0.0, 0.265], ["Si", 0.75, 0.25, 0.265], ["Si", 0.5, 0.5, 0.265], ["Si", 0.75, 0.75, 0.265], ["Si", 0.125, 0.375, 0.2208], ["Si", 0.375, 0.125, 0.2208], ["Si", 0.125, 0.875, 0.2208], ["Si", 0.375, 0.625, 0.2208], ["Si", 0.625, 0.375, 0.2208], ["Si", 0.875, 0.125, 0.2208], ["Si", 0.625, 0.875, 0.2208], ["Si", 0.875, 0.625, 0.2208], ["Si", 0.0, 0.25, 0.1767], ["Si", 0.25, 0.0, 0.1767], ["Si", 0.0, 0.75, 0.1767], ["Si", 0.25, 0.5, 0.1767], ["Si", 0.5, 0.25, 0.1767], ["Si", 0.75, 0.0, 0.1767], ["Si", 0.5, 0.75, 0.1767], ["Si", 0.75, 0.5, 0.1767], ["Si", 0.125, 0.125, 0.1325], ["Si", 0.375, 0.375, 0.1325], ["Si", 0.125, 0.625, 0.1325], ["Si", 0.375, 0.875, 0.1325], ["Si", 0.625, 0.125, 0.1325], ["Si", 0.875, 0.375, 0.1325], ["Si", 0.625, 0.625, 0.1325], ["Si", 0.875, 0.875, 0.1325], ["Si", 0.002, 0.9996, 0.0872], ["Si", 0.2506, 0.2477, 0.0883], ["Si", 0.0027, 0.5005, 0.0895], ["Si", 0.2494, 0.7466, 0.0879], ["Si", 0.4966, 0.0041, 0.0884], ["Si", 0.748, 0.253, 0.0884], ["Si", 0.5002, 0.503, 0.0857], ["Si", 0.7475, 0.7535, 0.0875], ["Si", 0.1265, 0.3737, 0.0455], ["Si", 0.374, 0.1281, 0.0419], ["Si", 0.1272, 0.8718, 0.0425], ["Si", 0.3643, 0.6193, 0.0405], ["Si", 0.6344, 0.3817, 0.0408], ["Si", 0.8741, 0.1293, 0.0453], ["Si", 0.6163, 0.8781, 0.0443], ["Si", 0.8861, 0.6333, 0.0461], ["Si", 0.9777, 0.278, 0.0028], ["Si", 0.2636, 0.9828, 0.9988], ["Si", 0.0356, 0.7173, 0.9983], ["Si", 0.2351, 0.4885, 0.994], ["Si", 0.4812, 0.2794, 0.0008], ["Si", 0.752, 0.0003, 0.0038], ["Si", 0.4649, 0.7757, 0.002], ["Si", 0.7871, 0.4977, 0.0013], ["O", 0.6859, 0.5748, 0.7167], ["Hf", 0.8166, 0.6382, 0.6053], ["Hf", 0.8493, 0.4641, 0.6923], ["O", 0.9412, 0.8527, 0.7298], ["Hf", 0.3211, 0.6636, 0.5411], ["Al", 0.6444, 0.1679, 0.9223], ["O", 0.4223, 0.0319, 0.7273], ["O", 0.3203, 0.9628, 0.6403], ["O", 0.1998, 0.1007, 0.7013], ["Al", 0.8904, 0.8762, 0.9321], ["Hf", 0.0987, 0.1179, 0.9095], ["O", 0.2421, 0.5261, 0.5721], ["O", 0.7007, 0.0893, 0.9665], ["O", 0.4937, 0.9954, 0.5003], ["O", 0.3718, 0.8847, 0.9851], ["O", 0.4789, 0.713, 0.7486], ["O", 0.2636, 0.2081, 0.9021], ["O", 0.7043, 0.7196, 0.4853], ["O", 0.5146, 0.7124, 0.9575], ["Hf", 0.7313, 0.4145, 0.8569], ["Al", 0.2953, 0.5215, 0.6835], ["O", 0.8888, 0.4941, 0.8775], ["Hf", 0.9502, 0.9484, 0.6095], ["Hf", 0.4659, 0.0376, 0.6623], ["O", 0.1896, 0.0318, 0.9572], ["O", 0.7284, 0.4896, 0.6416], ["O", 0.9783, 0.3798, 0.656], ["O", 0.77, 0.8133, 0.9003], ["O", 0.5554, 0.9646, 0.6059], ["O", 0.9565, 0.0726, 0.7642], ["Hf", 0.4377, 0.3511, 0.8104], ["O", 0.5716, 0.8922, 0.6875], ["O", 0.8675, 0.8042, 0.5852], ["O", 0.1646, 0.2682, 0.6166], ["Hf", 0.0198, 0.4126, 0.916], ["O", 0.1887, 0.9068, 0.7947], ["Hf", 0.6959, 0.2096, 0.7616], ["O", 0.4469, 0.5413, 0.6695], ["O", 0.7831, 0.3082, 0.7196], ["O", 0.4938, 0.2549, 0.863], ["Hf", 0.5495, 0.9128, 0.7538], ["O", 0.6063, 0.0485, 0.8849], ["O", 0.9769, 0.518, 0.4845], ["O", 0.3417, 0.4415, 0.8608], ["Al", 0.1981, 0.9459, 0.6762], ["O", 0.2104, 0.8175, 0.7111], ["O", 0.2966, 0.6698, 0.8248], ["Al", 0.6529, 0.8672, 0.6389], ["O", 0.3023, 0.3739, 0.7703], ["O", 0.5528, 0.5085, 0.4831], ["O", 0.8548, 0.9527, 0.8271], ["O", 0.5837, 0.4646, 0.8049], ["O", 0.2437, 0.7842, 0.9022], ["O", 0.0696, 0.2873, 0.7535], ["O", 0.7438, 0.5498, 0.5491], ["Hf", 0.6941, 0.9126, 0.8475], ["Hf", 0.2961, 0.7513, 0.7641], ["O", 0.8976, 0.4011, 0.9803], ["Hf", 0.002, 0.8905, 0.7941], ["O", 0.9094, 0.6435, 0.6653], ["O", 0.3775, 0.3841, 0.9844], ["O", 0.5918, 0.0426, 0.8046], ["O", 0.9608, 0.5427, 0.5814], ["Al", 0.6013, 0.5758, 0.6647], ["Hf", 0.889, 0.4334, 0.5298], ["O", 0.7332, 0.2852, 0.8996], ["O", 0.2289, 0.3676, 0.6961], ["O", 0.6723, 0.8062, 0.7904], ["Al", 0.2247, 0.5365, 0.8441], ["O", 0.2957, 0.8336, 0.5581], ["O", 0.0039, 0.766, 0.8526], ["O", 0.2361, 0.5855, 0.7344], ["O", 0.8386, 0.8921, 0.9845], ["Hf", 0.1058, 0.4559, 0.6054], ["O", 0.3569, 0.0011, 0.8636], ["Hf", 0.3762, 0.8156, 0.8612], ["O", 0.0513, 0.7107, 0.775], ["Al", 0.4851, 0.0968, 0.8462], ["Al", 0.2547, 0.0387, 0.8192], ["O", 0.8105, 0.2725, 0.8101], ["Hf", 0.6336, 0.6245, 0.7744], ["Hf", 0.9721, 0.602, 0.8221], ["O", 0.7484, 0.5816, 0.9606], ["O", 0.5513, 0.7803, 0.8698], ["Hf", 0.9932, 0.2135, 0.8051], ["O", 0.7991, 0.5776, 0.8043], ["O", 0.7071, 0.0477, 0.7316], ["O", 0.3171, 0.1096, 0.563], ["O", 0.2421, 0.6699, 0.483], ["O", 0.191, 0.2167, 0.4898], ["O", 0.0018, 0.7567, 0.9453], ["O", 0.513, 0.2399, 0.9491], ["Hf", 0.0568, 0.6855, 0.703], ["O", 0.3679, 0.3707, 0.4594], ["O", 0.1255, 0.6023, 0.9852], ["Hf", 0.4157, 0.9654, 0.5588], ["O", 0.364, 0.8593, 0.4525], ["O", 0.0342, 0.0543, 0.5662], ["O", 0.1065, 0.5706, 0.8827], ["O", 0.6159, 0.525, 0.8866], ["O", 0.9667, 0.1044, 0.6628], ["O", 0.2054, 0.433, 0.9419], ["Hf", 0.1511, 0.1854, 0.554], ["Hf", 0.0898, 0.24, 0.6752], ["O", 0.7926, 0.9454, 0.6496], ["O", 0.8752, 0.8717, 0.4548], ["O", 0.1117, 0.4811, 0.8075], ["O", 0.7909, 0.3027, 0.4964], ["O", 0.6507, 0.7087, 0.6328], ["O", 0.4101, 0.8743, 0.7975], ["O", 0.4388, 0.213, 0.6737], ["O", 0.108, 0.0903, 0.8375], ["O", 0.525, 0.2653, 0.7579], ["O", 0.9668, 0.9977, 0.9098], ["O", 0.0027, 0.5168, 0.7298], ["Al", 0.6232, 0.6144, 0.5166], ["O", 0.0294, 0.2875, 0.8716], ["Hf", 0.3494, 0.2128, 0.7286], ["Hf", 0.8725, 0.0061, 0.7071], ["Hf", 0.3667, 0.3356, 0.9158], ["O", 0.8802, 0.3793, 0.4251], ["O", 0.0679, 0.8795, 0.65], ["O", 0.0301, 0.2431, 0.9537], ["Hf", 0.6478, 0.6756, 0.9182], ["Al", 0.0977, 0.7302, 0.8989], ["O", 0.3538, 0.1555, 0.8009], ["Al", 0.1505, 0.4371, 0.7511], ["O", 0.1618, 0.5796, 0.6554], ["O", 0.4982, 0.6767, 0.5443], ["O", 0.0314, 0.3366, 0.5532]]}, "definitions": "The barrier for holes is the channel's valence edge less the insulator's, and that for electrons is the insulator's conduction edge less the channel's. By our own rule, the glass's valence edge passes over one filled level for every 20 anions, which in oxides usually puts it 0.2 to 0.7 eV under the highest, and with nitrogen can put it further. Its conduction edge passes over up to as many empty levels that are spread over fewer than ten atoms.", "run_times": ["r²SCAN and HSE06 on the channel's crystal in our DFT code (8 atoms): 26 s on 16 vCPUs (Intel Xeon).", "melt, quench and vibrations of the glass with PET-MAD, 6 runs (114 atoms): 2,317 to 2,909 s each on 4 vCPUs (AMD EPYC).", "r²SCAN relaxation of the glass in our DFT code, 6 runs (114 atoms): 196 to 564 s each on 16 vCPUs (AMD EPYC, Intel Xeon).", "levels of the glass in our DFT code, once with HSE06 and twice with dielectric-dependent PBE0, 6 runs (114 atoms): 466 to 752 s each on 16 vCPUs (AMD EPYC).", "melt and quench of the insulator on the channel with PET-MAD, 10 runs (218 atoms): 1,031 to 1,303 s each on 16 vCPUs (AMD EPYC).", "r²SCAN relaxation of the stack in our DFT code, 10 runs (218 atoms): 141 to 292 s each on 16 vCPUs (AMD EPYC, Intel Xeon)."]}